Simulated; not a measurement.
{"molecule": "ReO2H", "what": "The cross section and rate for the ionisation of hydridodioxorhenium by electrons, with its polarisability, in the gas", "formula": "HO2Re", "about": "Each species is calculated as one molecule in vacuum, in its lowest form found. Molecules are chosen to fill series, and some have never been made.", "series": ["The ions of MO2H, in the gas", "The ions of ReO2X, in the gas", "The ions of ReOₙH, in the gas"], "method": {"structure": "The lowest form found of the neutral, a triplet, from starts that the learned potential OrbMol-v2 proposed. It was relaxed in ωB97X-D3(BJ), in PySCF.", "cross_section": "The binary-encounter-Bethe (BEB) model of Kim and Rudd (Phys. Rev. A 50, 3954), a formula with no fitted constant, on the binding and kinetic energies of Hartree–Fock orbitals from PySCF 2.15.1. Those are in def2-TZVP. The level with the largest share (79%) of the orbital that ωB97X-D3(BJ)'s ion lacks is moved to ωB97M-V's vertical ionisation energy, as is any that lies above that, and the others keep Hartree–Fock's energies, which are often too deep. The rates depend strongly on those levels, so they're rougher than the peak. It's the total over all the ions that a collision gives, but leaves out excitation followed by autoionisation. Orbitals of like energies are listed together. Atoms beyond Ne have that basis uncontracted, and SBKJC core potentials, after Huo and Kim (Chem. Phys. Lett. 319, 576). Ionisation from those cores is left out.", "on_G₀W₀'s_levels": "The same sum, on ωB97X-D3(BJ)'s orbitals in that basis, with their binding energies from PySCF's G₀W₀ (density-fitted, by analytic continuation), and with no level moved. Each estimates a band of the photoelectron spectrum, without spin–orbit coupling, though beyond about 20 eV a real band often breaks up into satellites. Levels that DFT puts deeper than 40 eV only keep DFT's energies, and are marked so. A level's make-up is Löwdin's, in the free atoms' orbitals. Each spin has levels of its own, which only roughly stand for the ion's multiplets.", "dipole_and_polarisability": "ωB97M-V without its VV10 term, in PySCF, with all electrons in x2c-TZVPPall and diffuse functions. The polarisability is the electronic part alone, from the dipole in small static fields."}, "checks_against_measurements": ["On 1 measured peak cross section of a transition metal's compound, BEB on Hartree–Fock's levels is off by 0.30 Å² (2.0%), but that is too few to judge. BEB on G₀W₀'s levels is off by 9.7%.", "The rates, and the cross sections away from the peak, aren't checked.", "On 23 measured first photoelectron bands of transition metals' compounds (mostly closed shells), G₀W₀ is off by a mean of 0.25 eV (2.6%) and at most 0.7 eV, which passes the limit of 5% that was set beforehand. Their deeper levels aren't checked.", "On 16 measured polarisabilities (of hydrides, halides, three metallocenes and OsO4), ωB97M-V is off by a mean of 0.31 Å³ (3.6%), which passes the limit of 6% that was set beforehand, as do its trends. It had no case like this one, so this counts as unchecked."], "doubts": ["Some of these results are doubtful; see the notes after them."], "vertical_ionisation_energy_eV": {"ωB97M-V": 10.45, "PBE0-D3(BJ)": 10.4, "r²SCAN-D4": 10.26, "B2GP-PLYP-D3(BJ)": 11.22, "CCSD(T)": 10.26}, "Hartree–Fock_orbitals_[binding_eV,kinetic_eV,electrons]": [[11.2, 51.0, 1, "moved to the ionisation energy"], [12.5, 51.8, 1], [13.5, 32.5, 1], [13.5, 63.2, 1], [13.9, 39.5, 1], [14.2, 65.7, 1], [14.7, 57.8, 1], [15.7, 43.6, 1], [15.9, 49.9, 2], [16.2, 42.9, 1], [16.2, 54.5, 1], [16.8, 60.1, 2], [17.8, 59.5, 2], [33.7, 82.6, 1], [34.9, 81.3, 2], [36.0, 80.3, 1], [59.3, 54.5, 2], [61.7, 52.5, 1], [63.8, 52.9, 3], [103.3, 40.0, 1], [105.9, 39.5, 1], [560.8, 794.6, 4]], "BEB_cross_section_Å²": {"12 eV": 0.0695, "15 eV": 0.404, "20 eV": 1.77, "30 eV": 4.04, "50 eV": 6.1, "70 eV": 6.77, "100 eV": 6.92, "200 eV": 5.93, "500 eV": 3.71, "1000 eV": 2.31}, "its_peak": {"eV": 92, "Å²": 6.93}, "BEB_rate_coefficient_for_Maxwellian_electrons_m³_per_s": {"kT = 2 eV": {"value": 6.7e-17, "with_the_methods'_highest_and_lowest_ionisation_energies": [5.4e-17, 7.1e-17]}, "kT = 3 eV": {"value": 7.3e-16, "with_the_methods'_highest_and_lowest_ionisation_energies": [6.5e-16, 7.5e-16]}, "kT = 5 eV": {"value": 6.1e-15, "with_the_methods'_highest_and_lowest_ionisation_energies": [5.8e-15, 6.2e-15]}, "kT = 10 eV": {"value": 3.9e-14, "with_the_methods'_highest_and_lowest_ionisation_energies": [3.8e-14, 3.9e-14]}}, "on_G₀W₀'s_levels": {"G₀W₀_levels_[binding_eV,kinetic_eV,electrons,make-up]": [[10.1, 53.1, 1, "51% Re 5d, 38% O 2p"], [11.1, 46.9, 1, "54% Re 5d, 27% O 2p"], [12.2, 67.2, 2, "97% O 2p"], [12.3, 44.8, 1, "60% O 2p, 31% H 1s"], [12.5, 40.2, 1, "48% O 2p, 32% H 1s"], [12.9, 57.3, 1, "82% O 2p"], [13.7, 55.3, 1, "56% O 2p, 41% Re 5d"], [14.1, 41.7, 1, "37% O 2p, 28% H 1s"], [14.4, 53.0, 1, "61% O 2p, 38% Re 5d"], [14.5, 44.0, 1, "37% Re 5d, 31% O 2p"], [14.7, 60.1, 1, "62% O 2p, 30% Re 5d"], [14.9, 52.6, 1, "58% O 2p, 41% Re 5d"], [15.2, 58.9, 2, "60% O 2p, 32% Re 5d"], [15.6, 57.1, 1, "55% O 2p, 34% Re 5d"], [28.7, 85.3, 2, "87% O 2s"], [29.9, 80.3, 2, "78% O 2s"], [54.3, 54.1, 2, "98% Re 5p", "DFT's"], [56.0, 53.1, 4, "96% Re 5p", "DFT's"], [93.5, 40.3, 2, "97% Re 5s", "DFT's"], [524.3, 793.9, 4, "100% O 1s", "DFT's"]], "BEB_cross_section_Å²": {"12 eV": 0.125, "15 eV": 0.842, "20 eV": 2.72, "30 eV": 5.27, "50 eV": 7.51, "70 eV": 8.18, "100 eV": 8.24, "200 eV": 6.94, "500 eV": 4.29, "1000 eV": 2.65}, "its_peak": {"eV": 86, "Å²": 8.3}, "BEB_rate_coefficient_for_Maxwellian_electrons_m³_per_s": {"kT = 2 eV": 1.3e-16, "kT = 3 eV": 1.2e-15, "kT = 5 eV": 9.3e-15, "kT = 10 eV": 5.2e-14}, "agreement": "Its first level, at 10.13 eV, is 3% below ωB97M-V's vertical ionisation energy without its spin–orbit shift. Its peak is 20% above that on Hartree–Fock's levels, and its rate at kT = 3 eV is 70% above theirs."}, "in_ωB97M-V": {"dipole_moment_D": 1.49, "mean_polarisability_Å³": 6.49}, "atoms_in_ωB97X-D3(BJ)_Å": "Re 0.000 0.000 0.000; O -0.163 0.933 -1.404; O -1.015 -0.031 1.355; H 1.581 -0.494 0.315", "notes_on_the_results": {"doubts": ["The double hybrid lies 0.77 eV outside the other functionals' range for the vertical ionisation energy. Either side may be wrong, as where one determinant describes a species badly.", "The singlet of ReO2H lies too close to its triplet to be sure of its spin.", "In the reference determinant of CCSD(T), ReO2H⁺ at the neutral's structure is a mixture of spins (⟨S²⟩ is 1.09, against 0.75 for a pure doublet), which makes CCSD(T) and B2GP-PLYP-D3(BJ) less sure."]}, "run_times": ["ωB97X-D3(BJ) relaxations of a neutral species, with its vibrations, and its single points in four functionals and with spin–orbit coupling, and its ions at that structure, its Hartree–Fock orbitals and its dipole in small fields, in PySCF (4 atoms): 672 s on 4 vCPUs (AMD EPYC).", "ωB97X-D3(BJ) single points of a neutral and its cation, with the neutral's Hartree–Fock orbitals and G0W0 levels, in PySCF (4 atoms): 25 s on 4 vCPUs (AMD EPYC)."]}